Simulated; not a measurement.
{"formula": "CdNiPuO6", "space_group": "C2/c", "property": "relaxed structure and formation energy", "method": {"name": "r²SCAN+U (U = 2.4 eV on Ni and 1 eV on Pu)", "program": "dft", "known_error": "On 18 oxides and halides of Np and Pu in our tests, each left out of the fit of its elements' energies, it missed measured formation enthalpies by 0.04 eV per atom on average, but, partly against estimated enthalpies, it put some halides 0.05 to 0.27 too low."}, "notes": ["A learned potential took the relaxation's first steps, and DFT finished it. No distortion of lower symmetry was looked for, except any that an order of spins or orbitals brings, so the crystal may be unstable against one.", "The values with spin–orbit coupling rest on a further run, with no atom moved and the spins started along c. All the others leave it out.", "The hull is built from a list of measured and predicted phases of these elements, in the same method. Most of those were relaxed by a learned potential and then loosely by DFT, which in a few left the potential's cell as it was.", "The energies of the metals with a U, and of O₂, F₂ and Cl₂, each have a shift that is fitted to measured formation enthalpies.", "The density takes Pu's mass number as 244.", "A label such as O1 counts that element's sites, in the structure's order.", "The formation energy is relative to hcp Cd, Ni's fitted energy, Pu's fitted energy and O₂'s fitted energy.", "Our list of phases has no other structure of this formula, so none was compared.", "The moments on plutonium are the spins alone, without the orbital moment, which opposes the spin and is usually as large or larger. The real moments on plutonium, and their order, may be quite different, or they may vanish.", "Plutonium has no stable isotope, so this crystal is radioactive.", "Its gap is called direct or indirect in the zone of the magnetic cell, which is twice as large as the crystal's primitive cell and folds its bands.", "The formation energy isn't corrected for spin–orbit coupling.", "In our tests on oxides, the gap in r²SCAN with a U missed measured ones by 0.5 eV on average, and was about as often too wide as too narrow.", "r²SCAN+U can choose the wrong magnetic order, or give one to a crystal that really has none."], "caution": "Some of these results are doubtful; see the notes after them.", "structure": {"cell": {"a": 5.314, "b": 8.714, "c": 9.748, "beta": 91.53}, "sites": [["Cd", "4a", 0, 0, 0], ["Ni", "4e", 0, 0.3237, 0.25], ["Pu", "4e", 0, 0.6611, 0.25], ["O", "8f", 0.1339, 0.4862, 0.3616], ["O", "8f", 0.1664, 0.1847, 0.8638], ["O", "8f", 0.1666, 0.1736, 0.3566]], "relaxed_in": "r²SCAN+U (U = 2.4 eV on Ni and 1 eV on Pu)", "before_relaxation": {"source": "a calculated one from the Alexandria database", "space_group": "P-31c", "cell": {"a": 5.308, "c": 9.743}, "sites": [["Cd", "2b", 0, 0, 0], ["Ni", "2c", "1/3", "2/3", 0.25], ["Pu", "2d", "2/3", "1/3", 0.25], ["O", "12i", 0.0112, 0.3625, 0.6386]]}}, "values": {"formation_energy_eV_per_atom": -1.631, "energy_above_hull_meV_per_atom": 146, "band_gap_eV": 0.95, "gap_is_direct": false, "least_direct_gap_eV": 0.96, "density_g_per_cm3": 7.52, "volume_Å3_per_atom": 12.53, "magnetic_order": "antiferromagnetic", "kind_of_order_is_decided_in_this_method": true, "net_moment_μB_per_formula_unit": 0.0, "band_gap_with_spin_orbit_eV": 0.86, "dimensions_of_bonding": 3, "is_polar": false, "nearest_neighbours_Å": {"Ni–O": 1.88, "Pu–O": 1.94, "Cd–O": 2.26}, "neighbours": {"Cd": "6 O (2 at 2.26, 2 at 2.28 and 2 at 2.34 Å) [CdO₆ octahedron]", "Ni": "6 O (2 at 1.88, 2 at 1.91 and 2 at 2.12 Å) [NiO₆ octahedron, uneven bonds, angles 83 to 94°]", "Pu": "6 O (2 at 1.94, 2 at 1.99 and 2 at 2.08 Å) [PuO₆ octahedron, angles 80 to 94°]", "O1": "1 Ni at 1.91 Å, 1 Pu at 1.99 Å and 1 Cd at 2.34 Å", "O2": "1 Pu at 1.94 Å, 1 Ni at 2.12 Å and 1 Cd at 2.28 Å", "O3": "1 Ni at 1.88 Å, 1 Pu at 2.08 Å and 1 Cd at 2.26 Å"}, "shortest_distances_of_other_pairs_Å": {"Ni–Pu": 2.94, "Cd–Ni": 3.73, "Cd–Pu": 3.82}, "lowest_mixture_of_other_formulas": [{"formula": "PuO2", "space_group": "Fm-3m", "share_of_atoms": 0.333, "formation_energy_eV_per_atom": -3.613, "structure_is_from": "the Materials Project"}, {"formula": "Ni7O8", "space_group": "Fm-3m", "share_of_atoms": 0.238, "formation_energy_eV_per_atom": -1.166, "structure_is_from": "our own calculations"}, {"formula": "CdO", "space_group": "Fm-3m", "share_of_atoms": 0.222, "formation_energy_eV_per_atom": -1.331, "structure_is_from": "the Materials Project"}, {"formula": "O2", "share_of_atoms": 0.206}], "energy_above_that_mixture_meV_per_atom": 146}, "notes_on_the_results": {"notes": ["The crystal's relaxation began in space group P-31c with 18 atoms in the primitive cell, and didn't keep that symmetry.", "Through its 6 O, Cd shares corners with 6 Ni and 6 Pu. Through its 6 O, Ni shares edges with 3 Pu, and corners with 6 Cd. Through its 6 O, Pu shares edges with 3 Ni, and corners with 6 Cd.", "The starting structure's symmetry leaves electrons in a partly filled degenerate level, so strains that split it were tried too, and led to this state.", "Occupations of the d and f shells' natural orbitals, out of 1 for each spin, with U = 2.4 eV on Ni and 1 eV on Pu: Ni, majority 0.99 × 4, 0.62 and minority 0.99 × 3, 0.37, 0.24; Pu, majority 0.99, 0.56, 0.53, 0.47, 0.23, 0.22 × 2 and minority 0.39, 0.38, 0.30, 0.22, 0.18, 0.17, 0.01. These 5f orbitals are found without spin–orbit coupling, which would mix them, so the real states are combinations of them.", "The electrons with a U may settle in several states, and this is the lowest that a search found in this cell."]}, "run_times": {"relaxation_and_ground_state": ["The learned potential PET-OMat, first guess at the structure, which DFT may not use (18 atoms): 10 s on 4 vCPUs (Intel Xeon).", "r²SCAN+U single point, 34 runs: from 28 s (18 atoms, 75 k-points, spin-polarised, light settings) to 2.3 min (18 atoms, 108 k-points, spin-polarised, light settings) on 4 vCPUs (Intel Xeon), summing to 42 min.", "r²SCAN+U single point, 44 runs (spin-polarised): from 9 s (18 atoms, 80 k-points, light settings) to 2.7 min (36 atoms, 128 k-points) on 16 vCPUs, summing to 34 min.", "r²SCAN+U search for the lowest filling of the orbitals, 4 runs (spin-polarised, light settings): from 37 s to 7.7 min (both of those: 18 atoms, 12 k-points) on 4 vCPUs (Intel Xeon), summing to 9.8 min.", "r²SCAN+U relaxation, 10 runs: from 46 s (18 atoms, 160 k-points, spin-polarised, 2 steps) to 14 min (36 atoms, 90 k-points, spin-polarised, 10 steps) on 16 vCPUs, summing to 57 min.", "r²SCAN+U single point with band energies, 3 runs (36 atoms, spin-polarised): from 33 s (36 k-points, bands at 14 k-points) to 4.6 min (128 k-points, bands at 102 k-points) on 16 vCPUs, summing to 5.9 min.", "r²SCAN+U+SOC single point with band energies (36 atoms, 36 k-points, bands at 14 k-points): 8.1 min on 16 vCPUs (AMD EPYC).", "Together these used 31 vCPU-hours."]}}